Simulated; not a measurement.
{"formula": "AgAlS2", "space_group": "P3m1", "property": "core-level binding energy in X-ray photoemission", "of": {"line": "S 2p3/2"}, "method": {"name": "HSE06 without the valence electrons' spin–orbit coupling, with a core electron taken out of one atom in a supercell of 36 atoms, and the valence electrons relaxed (ΔSCF)", "program": "dft", "known_error": "In our tests without moments, this calculation in HSE06 missed 25 measured lines of B to Ti by 0.45 eV on average, mostly on the low side."}, "notes": ["The hole leaves the supercell charged. The DFT code adds 0.35 eV for its periodic images, with the electrons' permittivity of 6.5 to 7.5 that it gives in r²SCAN.", "Counted from the valence band's top, an energy tells as much of that top as of the atom's charge, and a spectrum that is counted from the Fermi level would lie higher.", "The sites of S are numbered as the structure lists them, and a value without a site is the mean over its atoms.", "The energies are the calculation's own, with no measured line to set their scale. In the supercell, the DFT code's search for a lower state of the electrons was off. Satellites, vibrations and surfaces are left out.", "The remaining notes are on the crystal's structure and ground state.", "The measured crystal that matches it was made under high pressure, and may be only metastable at normal pressure.", "A real form can lie above another if it is made at high pressure or temperature. DFT can also misrank two forms, as r²SCAN puts rutile above anatase, and hcp Co above bcc.", "r²SCAN puts Cu's and Ag's filled d levels too high, so such a compound's gap is typically 0.6 to 1.1 eV too narrow, and can close."], "structure": {"cell": {"a": 3.517, "c": 6.852}, "sites": [["Ag", "1a", 0, 0, 0], ["Al", "1b", "1/3", "2/3", 0.4652], ["S", "1a", 0, 0, 0.6462], ["S", "1c", "2/3", "1/3", 0.2614]], "relaxed_in": "r²SCAN", "starting_structure": "a measured one from the Crystallography Open Database"}, "values": {"binding_energy_from_the_valence_band_top_eV": 160.22, "binding_energy_from_the_valence_band_top_by_site_eV": {"S1": 160.27, "S2": 160.17}, "counted_from": "the valence band's top"}, "ground_state": {"method": "r²SCAN", "program": "dft", "energy_above_hull_meV_per_atom": 74, "magnetic_order": "none"}, "notes_on_the_results": {"notes": ["The same calculation in plain r²SCAN gives a mean of 162.63 eV. Part of that difference is the core's own, and alike in all of the element's crystals.", "The energies include +0.08 eV, by which a finer search of the k-points moves their zero in the ground state's own functional.", "The remaining notes are on the crystal's structure and ground state.", "The crystal lies 74 meV per atom above another structure of this formula, a measured one (COD 1509153) in space group I-42d."]}, "run_times": {"this_property": ["HSE06 single point (4 atoms, 81 k-points): 8 s on 16 vCPUs (AMD EPYC).", "r²SCAN DFPT permittivity and Born charges with their ground state (4 atoms, 320 k-points, further k-points of its own for the field's response): 20 s on 4 vCPUs (AMD EPYC).", "pydefect, image-charge correction: 2 s on 4 vCPUs (Intel Xeon).", "HSE06 ΔSCF core-level binding energy from a ground state and a spin-polarised core-hole run, 2 runs (36 atoms, 9 k-points): 3.7 min each on 16 vCPUs (AMD EPYC).", "r²SCAN single point (4 atoms, 81 k-points): 7 s on 4 vCPUs (AMD EPYC).", "r²SCAN ΔSCF core-level binding energy from a ground state and a spin-polarised core-hole run, 2 runs (36 atoms, 9 k-points): 17 to 23 s each on 16 vCPUs (AMD EPYC).", "Together these used 2.2 vCPU-hours."]}}